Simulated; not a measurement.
{"formula": "Ca6Si2NF", "space_group": "Fm-3m", "property": "phonon spectrum", "method": {"name": "harmonic phonons by finite displacements in r²SCAN", "program": "Our DFT code for the forces and phonopy 4.13 for the interpolation, with our own scripts for the force constants and sums", "known_error": "In our tests of r²SCAN, 11 of 136 crystals with a measured structure had an imaginary mode, and in 7 crystals whose lowest mode was at 20i to 73i cm⁻¹, VASP's lay within 9 cm⁻¹ of it."}, "notes": ["The force constants are from frozen waves at 3 distinct wavevectors, on a superlattice that is at least 13 Å across.", "The LO–TO splitting is from Born charges and ε∞ found by perturbation theory in our DFT code with r²SCAN.", "The optical frequencies at Γ are without the shift of the longitudinal modes.", "The zone's boundary is listed only where a wave doubles the cell.", "The dispersion's lines are in the reciprocal axes of the conventional cell, and run from Γ up to the wave that doubles the primitive cell. A point with * is interpolated, which is least sure for the lowest branches, and can make a real mode imaginary. At ζ = 0 the longitudinal modes have their shift for that direction.", "A negative frequency is an imaginary one."], "caution": "Some of these results are doubtful; see the notes after them.", "structure": {"cell": {"a": 9.524}, "sites": [["Ca", "24e", 0.2426, 0, 0], ["Si", "8c", 0.25, 0.25, 0.25], ["N", "4a", 0, 0, 0], ["F", "4b", 0.5, 0.5, 0.5]], "relaxed_in": "r²SCAN", "starting_structure": "a calculated one from the Alexandria database"}, "values": {"has_imaginary_modes": true, "most_imaginary_frequency_cm-1": -57, "most_imaginary_at": "Γ", "highest_frequency_cm-1": 502, "optical_frequencies_at_gamma_cm-1": [-57, -57, -57, 124, 124, 124, 146, 146, 146, 176, 176, 176, 213, 213, 213, 225, 225, 243, 243, 243, 271, 271, 271, 367, 475, 475, 475], "highest_longitudinal_frequency_at_gamma_cm-1": 494, "frequencies_at_zone_boundary_cm-1": {"X": [-53, 90, 90, 117, 117, 124, 134, 134, 150, 150, 152, 160, 160, 173, 183, 183, 201, 205, 225, 233, 233, 238, 266, 266, 275, 292, 342, 470, 470, 502], "L": [63, 63, 64, 69, 69, 93, 153, 153, 154, 166, 166, 168, 168, 171, 180, 180, 198, 204, 237, 237, 244, 244, 257, 257, 267, 293, 340, 470, 470, 495]}, "dispersion_cm-1": {"(ζ, 0, 0)": {"ζ = 0": [-57, -57, -57, 0, 0, 0, 124, 124, 124, 146, 146, 176, 176, 176, 208, 213, 213, 213, 225, 225, 243, 243, 262, 271, 271, 272, 367, 475, 475, 494], "ζ = 1/3*": [-58, -20, -20, 45, 45, 76, 123, 126, 126, 148, 148, 172, 176, 176, 205, 205, 211, 218, 225, 226, 241, 241, 264, 269, 269, 274, 360, 473, 473, 496], "ζ = 1/2*": [-57, 54, 54, 63, 63, 111, 123, 130, 130, 150, 150, 167, 174, 174, 198, 198, 212, 223, 225, 225, 239, 239, 266, 268, 268, 279, 354, 471, 471, 497], "ζ = 1": [-53, 90, 90, 117, 117, 124, 134, 134, 150, 150, 152, 160, 160, 173, 183, 183, 201, 205, 225, 233, 233, 238, 266, 266, 275, 292, 342, 470, 470, 502]}, "(ζ, ζ, 0)": {"ζ = 0": [-57, -57, -57, 0, 0, 0, 124, 124, 124, 146, 146, 176, 176, 176, 208, 213, 213, 213, 225, 225, 243, 243, 262, 271, 271, 272, 367, 475, 475, 494], "ζ = 1/2*": [43, 63, 64, 75, 90, 115, 117, 131, 152, 154, 163, 168, 169, 178, 186, 194, 205, 211, 228, 231, 236, 248, 257, 262, 269, 292, 342, 471, 477, 491], "ζ = 1": [-53, 90, 90, 117, 117, 124, 134, 134, 150, 150, 152, 160, 160, 173, 183, 183, 201, 205, 225, 233, 233, 238, 266, 266, 275, 292, 342, 470, 470, 502]}, "(ζ, ζ, ζ)": {"ζ = 0": [-57, -57, -57, 0, 0, 0, 124, 124, 124, 146, 146, 176, 176, 176, 208, 213, 213, 213, 225, 225, 243, 243, 262, 271, 271, 272, 367, 475, 475, 494], "ζ = 1/4*": [-25, -15, -15, 55, 55, 95, 114, 133, 133, 153, 153, 174, 174, 176, 203, 203, 204, 212, 228, 228, 245, 245, 264, 264, 265, 280, 355, 472, 472, 495], "ζ = 1/2": [63, 63, 64, 69, 69, 93, 153, 153, 154, 166, 166, 168, 168, 171, 180, 180, 198, 204, 237, 237, 244, 244, 257, 257, 267, 293, 340, 470, 470, 495]}}, "density_of_states": {"bin_width_cm-1": 40, "percent_of_modes": [1, 7, 9, 16, 17, 16, 14, 3, 3, 0, 0, 6, 4], "percent_imaginary": 2.1}, "mean_frequency_cm-1": null, "zero_point_energy_meV_per_atom": null, "vibrational_entropy_J_per_K_mol_atoms": null, "isochoric_heat_capacity_J_per_K_mol_atoms": null}, "ground_state": {"method": "r²SCAN", "program": "our DFT code", "energy_above_hull_meV_per_atom": 0, "magnetic_order": "none"}, "notes_on_the_results": {"notes": ["There are imaginary modes at 2 of the 3 wavevectors that were calculated. The lowest calculated mode is 57i cm⁻¹ at Γ. It has 100% of its kinetic energy on Ca. Ca moves furthest. So the crystal would distort at 0 K, unless zero-point motion prevents it. Heat can make such a structure stable, which harmonic phonons can't show.", "The sums over the modes don't count as values, since they need every mode to be real. With every imaginary mode, which is 2.1% of all, taken as a real one of the same size, the sums over the zone give a mean frequency of 209 cm⁻¹, a zero-point energy of 38.9 meV per atom, and at 298 K an entropy of 30.1 and a heat capacity of 22.5 J/(K·mol of atoms). The lowest gap in the spectrum runs from 301 to 332 cm⁻¹.", "The remaining notes are on the crystal's structure and ground state.", "In r²SCAN, a gap as narrow as this crystal's is often half the real one, or less."]}, "run_times": {"this_property": ["Our DFT code, r²SCAN single point (10 atoms, 6×6×6 k-mesh): 9 s on 4 vCPUs (AMD EPYC).", "Our DFT code, r²SCAN single point, 12 runs: from 10 s (10 atoms, 6×6×6 k-mesh) to 26 s (20 atoms, 108 k-points) on 16 vCPUs (AMD EPYC), summing to 3.9 min.", "Our DFT code, r²SCAN DFPT permittivity and Born charges with their ground state (10 atoms, 6×6×6 k-mesh, 13×13×13 k-mesh for the density and further k-points of its own for the field's response): 49 s on 16 vCPUs (AMD EPYC).", "phonopy, phonon spectrum and thermal properties from given force constants (10 atoms): 2 s on 4 vCPUs (AMD EPYC).", "phonopy, phonon density of states from given force constants (10 atoms): 1 s on 4 vCPUs (AMD EPYC).", "phonopy, phonon dispersion from given force constants (10 atoms): 2 s on 4 vCPUs (AMD EPYC).", "Together these used 76 vCPU-minutes."]}}